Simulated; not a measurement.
{"material": "amorphous SiO₂/largely crystalline HfO₂ with an oxide layer of 50% Ge and 50% La", "family": "dipole layers between amorphous silica and largely crystalline hafnia", "design": {"dopant": "Ge", "codopant": "La", "share": 50}, "added_cations_1e14_per_cm2": {"Ge": 3.63, "La": 3.63}, "method": "Learned potentials made this structure. NEP89 quenched the two films, and PET-MAD relaxed them, and then, with every mass set to 25 u, melted the middle of the stack at 5000 K, held it at 3200 K for 4.5 ps, cooled it to 1400 K in 9 ps and then to 100 K, and relaxed it. r²SCAN at 500 eV (PAW, Γ point, dipole correction) then relaxed it for up to 12 steps, towards 0.12 eV/Å. Atoms tagged 0 stayed where the potentials put them, and those tagged 2 moved as one body. The undoped stacks' and crystalline oxides' values were calculated beforehand in the DFT code, with the same PAW files. A threshold shift is the vacuum step of a blank, which is the same stack with a layer of HfO₂, less this stack's.", "check_against_measurements": "This method missed its check: for six elements, differences between mean shifts were 0.32 V off, where 0.25 was allowed and predicting no change gives 0.44. That supports a large change's direction, and not its size. The other quantities are unchecked. No measured shift was compared for Ge.", "limits": "There is no silicon channel, gate metal or fixed charge, and the layer was put at the interface by hand. The potentials have no explicit long-range electrostatics. PET-MAD's energies favour large dipoles more than r²SCAN's do, so it probably exaggerates differences between layers. The slab's free faces can set its gap. The melt's height is fixed by an assumed volume for each oxide, which the added thickness mostly repeats.", "note": "This is one small glass. Its step scatters from glass to glass by 0.6 to 1.2 V, depending on the layer, so only the mean of many is a prediction. A state's shares are as the DFT code divides it among the atoms, and another division would give other shares.", "zero_of_the_shifts": "The blank only adds HfO₂ to HfO₂, which should shift nothing, yet its vacuum step lies 0.26 ± 0.05 V from that of the stack with no layer, for an unknown cause. So the zero of these shifts is unsure by about that much, and those from the blank were mostly more negative than the measured ones.", "threshold_shift_of_all_cells_V": {"mean": -0.325, "standard_error": 0.071, "cells": 128, "mean_from_the_stack_with_no_layer": -0.06}, "r2SCAN": {"vacuum_step_hafnia_less_silica_eV": -0.934, "slab_gap_eV": 3.301, "highest_filled_state_shares": {"Si": 0.0, "O": 0.94, "Hf": 0.06, "La": 0.0, "Ge": 0.0}, "lowest_empty_state_shares": {"Si": 0.0, "O": 0.42, "Hf": 0.57, "La": 0.0, "Ge": 0.0}, "threshold_shift_V": -0.227, "largest_force_left_eV_per_angstrom": 0.101, "dopants": {"Ge": {"effective_coordination_number": 4.87, "oxygen_bond_angstrom": 1.834, "share_of_its_oxygens_on_Si": 0.0, "share_of_its_oxygens_on_Hf": 0.83}, "La": {"effective_coordination_number": 5.3, "oxygen_bond_angstrom": 2.403, "share_of_its_oxygens_on_Si": 0.32, "share_of_its_oxygens_on_Hf": 0.74}}, "Si_O_Si_bridges": 44, "oxygens_on_one_Si": 8, "O_O_bonds": 0}, "structure_from_the_learned_potentials": {"cell_angstrom": [10.5, 10.5, 30.0], "elements": "Si Si O O Si O Si O Si Si O O O O O O Si O O Si O O Si O O O O O Si O O O O Si O O Si Si O O Si O Si Si O O Si Si O O O O O O Si O O O O O O O Si O O Si O Si Si O O Si O O O O O O Hf O Hf O O O Hf O O O O O O O Hf O O Hf O O O Hf O Hf Hf Hf Hf O Hf O Hf Hf O Hf O O O O O Hf O O Hf Hf O O Hf Hf O O O O O O O O O Hf Hf O O O Hf O Hf Hf La Ge O O Ge O Ge O O O O Ge La O O O O O La La O O", "tags": "0101000011100001110111100100111111100110000111000101011000111001111011102221111221112111112212221111212212212112212121122121211112111222112111121111111111111111111111", "positions_angstrom": [[4.026, 0.804, 6.344], [8.85, 4.207, 13.728], [7.85, 9.579, 5.498], [10.296, 9.45, 14.287], [6.425, 9.243, 6.255], [7.815, 1.216, 8.711], [9.622, 6.257, 6.173], [5.628, 2.714, 8.991], [4.736, 7.98, 11.639], [2.787, 2.582, 10.911], [1.465, 5.664, 11.716], [0.784, 2.546, 5.653], [5.471, 4.987, 5.704], [0.204, 5.222, 5.472], [9.85, 6.064, 7.792], [5.882, 7.966, 10.498], [7.187, 2.502, 9.473], [1.8, 9.982, 9.767], [6.724, 6.075, 7.765], [7.158, 5.473, 9.198], [10.476, 4.396, 9.931], [3.659, 3.853, 10.465], [0.493, 4.407, 11.456], [9.876, 7.841, 5.826], [8.093, 5.905, 5.663], [4.703, 9.589, 12.038], [2.8, 4.302, 5.592], [1.184, 4.244, 7.665], [7.497, 7.953, 10.768], [7.346, 2.096, 11.052], [1.614, 6.313, 9.206], [2.277, 1.944, 9.541], [0.865, 1.087, 13.842], [4.74, 4.061, 9.28], [5.721, 5.173, 9.914], [3.598, 0.368, 7.877], [8.024, 10.09, 8.621], [1.85, 6.874, 10.713], [5.182, 7.087, 12.915], [4.524, 2.376, 6.188], [1.084, 0.961, 5.956], [5.212, 10.276, 5.871], [9.383, 9.387, 6.067], [10.113, 0.244, 13.248], [4.075, 4.846, 15.179], [3.656, 1.628, 11.913], [1.238, 4.073, 6.054], [2.177, 0.593, 8.666], [4.113, 4.438, 7.845], [7.565, 3.229, 13.416], [6.049, 7.687, 5.857], [3.341, 7.435, 10.988], [2.629, 0.649, 5.475], [8.118, 9.302, 10.043], [7.422, 1.835, 12.635], [6.734, 9.429, 7.858], [9.28, 9.691, 7.673], [1.032, 0.646, 7.544], [7.858, 3.966, 9.138], [1.498, 3.118, 11.772], [0.715, 8.003, 10.95], [10.432, 10.447, 5.374], [4.257, 4.004, 6.287], [6.006, 1.133, 13.122], [9.673, 4.305, 12.32], [1.117, 9.546, 11.173], [10.325, 10.412, 11.659], [0.467, 5.274, 8.685], [4.511, 0.504, 12.744], [2.221, 6.483, 16.81], [2.12, 9.619, 12.419], [6.55, 6.152, 6.17], [5.309, 9.961, 23.814], [7.775, 8.542, 22.471], [2.759, 10.085, 23.927], [1.62, 10.009, 16.302], [9.034, 4.563, 17.931], [10.47, 1.292, 21.893], [2.375, 3.068, 18.41], [10.282, 10.113, 23.97], [9.611, 1.538, 23.617], [1.688, 3.328, 16.54], [0.024, 8.377, 21.928], [4.106, 4.269, 17.821], [9.378, 4.876, 23.484], [1.07, 3.098, 20.21], [1.115, 10.122, 20.237], [6.311, 6.689, 20.336], [6.41, 5.03, 18.215], [0.024, 5.064, 21.808], [2.87, 6.742, 23.855], [7.799, 4.69, 22.3], [4.924, 1.413, 19.71], [0.374, 3.201, 23.764], [8.244, 6.568, 23.945], [6.53, 10.146, 22.244], [1.326, 6.993, 20.099], [6.156, 6.185, 15.919], [5.242, 4.982, 21.874], [10.252, 8.378, 19.868], [5.338, 1.486, 22.008], [4.836, 8.253, 19.72], [4.014, 8.425, 23.365], [1.704, 3.197, 22.238], [6.848, 7.121, 14.013], [2.526, 8.452, 21.951], [1.415, 10.148, 22.321], [9.037, 3.17, 20.061], [4.066, 1.238, 23.618], [10.12, 1.437, 19.789], [8.951, 9.919, 19.759], [9.436, 8.217, 23.522], [0.184, 6.628, 23.826], [5.189, 8.556, 21.702], [2.604, 4.99, 22.01], [3.928, 10.128, 19.859], [5.591, 1.929, 24.626], [5.128, 4.729, 19.81], [8.609, 1.418, 18.363], [8.461, 3.148, 24.326], [6.74, 6.517, 22.427], [10.128, 4.798, 19.77], [7.849, 1.058, 22.896], [0.957, 1.39, 18.344], [4.133, 5.126, 23.519], [2.179, 9.668, 14.411], [6.18, 0.955, 17.961], [3.87, 6.338, 19.531], [9.21, 6.687, 19.633], [3.29, 3.202, 23.688], [6.423, 3.207, 16.41], [6.319, 3.005, 19.757], [7.777, 7.879, 12.347], [5.362, 6.954, 23.801], [2.544, 1.334, 22.096], [1.497, 6.652, 22.256], [7.555, 3.149, 18.206], [6.578, 0.143, 20.286], [5.822, 4.481, 24.306], [3.767, 3.127, 20.082], [2.245, 10.212, 18.432], [3.11, 8.315, 18.421], [10.041, 9.187, 16.357], [6.651, 2.995, 23.386], [0.071, 5.242, 16.256], [5.367, 4.664, 16.537], [3.012, 7.886, 14.624], [3.496, 1.354, 18.1], [7.502, 10.378, 18.692], [6.324, 8.82, 18.476], [2.935, 6.229, 15.183], [8.586, 0.862, 13.281], [8.268, 9.823, 17.022], [1.612, 5.38, 14.427], [6.704, 8.825, 14.965], [2.366, 6.632, 18.611], [6.271, 0.293, 15.703], [9.907, 3.572, 14.765], [8.009, 6.564, 10.026], [8.292, 5.636, 14.199], [9.469, 7.357, 16.324], [0.476, 8.796, 18.099], [2.007, 3.019, 14.444], [7.57, 6.939, 17.784], [3.869, 0.38, 14.262], [1.326, 5.038, 18.591]]}, "structure_after_r2SCAN": {"cell_angstrom": [10.5, 10.5, 30.0], "elements": "Si Si O O Si O Si O Si Si O O O O O O Si O O Si O O Si O O O O O Si O O O O Si O O Si Si O O Si O Si Si O O Si Si O O O O O O Si O O O O O O O Si O O Si O Si Si O O Si O O O O O O Hf O Hf O O O Hf O O O O O O O Hf O O Hf O O O Hf O Hf Hf Hf Hf O Hf O Hf Hf O Hf O O O O O Hf O O Hf Hf O O Hf Hf O O O O O O O O O Hf Hf O O O Hf O Hf Hf La Ge O O Ge O Ge O O O O Ge La O O O O O La La O O", "tags": "0101000011100001110111100100111111100110000111000101011000111001111011102221111221112111112212221111212212212112212121122121211112111222112111121111111111111111111111", "positions_angstrom": [[4.026, 0.804, 6.344], [8.665, 4.344, 13.687], [7.85, 9.579, 5.498], [10.134, 9.667, 14.249], [6.425, 9.243, 6.255], [7.815, 1.216, 8.711], [9.622, 6.257, 6.173], [5.628, 2.714, 8.991], [4.638, 8.098, 11.62], [2.697, 2.646, 10.879], [1.385, 5.735, 11.708], [0.784, 2.546, 5.653], [5.471, 4.987, 5.704], [0.204, 5.222, 5.472], [9.85, 6.064, 7.792], [5.802, 8.041, 10.494], [7.184, 2.515, 9.448], [1.798, 10.005, 9.786], [6.724, 6.075, 7.765], [7.136, 5.486, 9.207], [10.412, 4.432, 9.923], [3.607, 3.889, 10.428], [0.41, 4.483, 11.448], [9.876, 7.841, 5.826], [8.093, 5.905, 5.663], [4.589, 9.708, 11.996], [2.8, 4.302, 5.592], [1.184, 4.244, 7.665], [7.416, 8.001, 10.772], [7.28, 2.145, 11.026], [1.577, 6.345, 9.212], [2.225, 1.972, 9.51], [0.714, 1.298, 13.75], [4.73, 4.057, 9.28], [5.705, 5.17, 9.921], [3.598, 0.368, 7.877], [8.024, 10.09, 8.621], [1.774, 6.95, 10.709], [5.046, 7.244, 12.928], [4.524, 2.376, 6.188], [1.084, 0.961, 5.956], [5.212, 10.276, 5.871], [9.383, 9.387, 6.067], [9.987, 0.412, 13.16], [3.664, 5.18, 15.228], [3.554, 1.699, 11.872], [1.238, 4.073, 6.054], [2.177, 0.593, 8.666], [4.113, 4.438, 7.845], [7.383, 3.384, 13.338], [6.049, 7.687, 5.857], [3.253, 7.534, 10.971], [2.629, 0.649, 5.475], [8.091, 9.315, 10.043], [7.28, 1.955, 12.61], [6.734, 9.429, 7.858], [9.28, 9.691, 7.673], [1.032, 0.646, 7.544], [7.849, 3.983, 9.121], [1.416, 3.2, 11.738], [0.636, 8.077, 10.948], [10.432, 10.447, 5.374], [4.257, 4.004, 6.287], [5.874, 1.247, 13.106], [9.599, 4.394, 12.338], [1.041, 9.622, 11.175], [10.237, 10.522, 11.589], [0.467, 5.274, 8.685], [4.38, 0.604, 12.731], [1.72, 6.904, 16.795], [1.983, 9.739, 12.462], [6.55, 6.152, 6.17], [4.676, 10.454, 23.822], [7.142, 9.035, 22.48], [2.126, 10.578, 23.935], [1.285, 10.409, 16.302], [8.54, 5.089, 17.895], [9.836, 1.804, 21.894], [1.846, 3.538, 18.446], [9.649, 10.605, 23.978], [8.978, 2.031, 23.626], [1.236, 3.789, 16.566], [-0.612, 8.853, 21.926], [3.648, 4.708, 17.845], [8.744, 5.368, 23.493], [0.497, 3.587, 20.211], [0.54, 10.62, 20.248], [5.726, 7.178, 20.359], [5.917, 5.525, 18.238], [-0.615, 5.568, 21.801], [2.237, 7.235, 23.863], [7.166, 5.183, 22.309], [4.379, 1.88, 19.682], [-0.259, 3.694, 23.772], [7.61, 7.061, 23.953], [5.897, 10.639, 22.252], [0.751, 7.451, 20.084], [5.85, 6.456, 15.838], [4.62, 5.462, 21.883], [9.707, 8.878, 19.862], [4.705, 1.979, 22.017], [4.308, 8.703, 19.713], [3.381, 8.917, 23.374], [1.07, 3.69, 22.246], [6.69, 7.315, 14.026], [1.893, 8.944, 21.96], [0.782, 10.641, 22.329], [8.494, 3.696, 20.007], [3.432, 1.731, 23.626], [9.573, 1.92, 19.779], [8.395, 10.394, 19.783], [8.803, 8.71, 23.53], [-0.45, 7.121, 23.834], [4.557, 9.041, 21.707], [1.971, 5.482, 22.019], [3.382, 10.589, 19.84], [4.958, 2.421, 24.634], [4.597, 5.193, 19.812], [8.036, 1.878, 18.387], [7.828, 3.641, 24.334], [6.107, 7.009, 22.436], [9.598, 5.335, 19.74], [7.216, 1.551, 22.904], [0.417, 1.861, 18.34], [3.5, 5.618, 23.528], [1.945, 9.939, 14.452], [5.616, 1.304, 17.917], [3.319, 6.787, 19.534], [8.655, 7.21, 19.578], [2.657, 3.695, 23.697], [5.997, 3.611, 16.455], [5.771, 3.455, 19.726], [7.665, 7.978, 12.355], [4.729, 7.447, 23.81], [1.911, 1.826, 22.105], [0.864, 7.145, 22.265], [7.089, 3.662, 18.245], [6.006, 0.596, 20.286], [5.189, 4.974, 24.314], [3.222, 3.601, 20.093], [1.733, 10.683, 18.438], [2.577, 8.768, 18.426], [9.644, 9.597, 16.315], [6.018, 3.488, 23.395], [-0.412, 5.611, 16.186], [4.942, 5.042, 16.563], [2.78, 8.172, 14.696], [2.957, 1.838, 18.107], [6.963, 10.826, 18.703], [5.814, 9.249, 18.446], [2.515, 6.539, 15.225], [8.477, 1.032, 13.221], [7.871, 10.227, 17.045], [1.21, 5.72, 14.415], [6.538, 9.026, 14.974], [1.829, 7.094, 18.602], [5.903, 0.489, 15.722], [9.652, 3.721, 14.794], [7.938, 6.596, 10.061], [8.135, 5.779, 14.185], [9.057, 7.78, 16.273], [-0.029, 9.304, 18.095], [1.627, 3.337, 14.514], [7.102, 7.428, 17.69], [3.725, 0.52, 14.247], [0.796, 5.506, 18.579]]}, "run_times": ["melt and quench of 2 cells with the learned potential PET-MAD, 64 runs (166 atoms): 2,904 to 7,029 s each on 4 vCPUs (AMD EPYC, Intel Xeon).", "r²SCAN relaxation, 128 runs (166 atoms): 100 to 1,535 s each on 16 vCPUs (AMD EPYC, Intel Xeon).", "HSE06 single point, 4 runs (166 atoms): 404 to 807 s each on 16 vCPUs (AMD EPYC, Intel Xeon)."]}